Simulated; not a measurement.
{"formula": "RaSr4Cl10", "space_group": "R-3m", "property": "electric field gradients and quadrupole couplings", "method": {"name": "r²SCAN+rVV10", "program": "dft", "known_error": "In our tests on 74 crystals, 83 quadrupole couplings of various elements lay typically 10% from the measured ones, and within 25% four times in five, though small ones can be far off."}, "notes": ["The gradients are for atoms at rest. Vzz is the tensor's principal value of largest size. A coupling is the size of eQVzz/h, for the isotope's tabulated quadrupole moment Q (Stone, IAEA, INDC(NDS)-0833, 2021). A site's number counts its element's sites in the structure's order.", "We haven't compared a gradient at Ra with measurement, so the known error doesn't cover it.", "The values leave out spin–orbit coupling.", "The remaining notes are on the crystal's structure and ground state.", "Nearly all the compounds of Ra from which the hull is built are copies of like elements' compounds, so a missing competing phase is likelier than usual.", "The gap of a halide in r²SCAN+rVV10 is typically 25 to 35% too narrow, by our tests."], "structure": {"cell": {"a": 5, "c": 60.965}, "sites": [["Ra", "3a", 0, 0, 0], ["Sr", "6c", 0, 0, 0.1989], ["Sr", "6c", 0, 0, 0.4033], ["Cl", "6c", 0, 0, 0.054], ["Cl", "6c", 0, 0, 0.1501], ["Cl", "6c", 0, 0, 0.2477], ["Cl", "6c", 0, 0, 0.3539], ["Cl", "6c", 0, 0, 0.4521]], "relaxed_in": "r²SCAN+rVV10", "starting_structure": "a guess, made by putting other elements into another crystal's structure, with its cell estimated from like compounds, by learned potentials and a fit to DFT's volumes"}, "values": {"sites": {"Ra": {"Vzz_1e21_V_per_m2": 1.15, "asymmetry": 0.0}, "Sr1": {"Vzz_1e21_V_per_m2": -1.09, "asymmetry": 0.0, "isotope": "87Sr", "quadrupole_coupling_size_MHz": 8.0, "highest_NQR_line_MHz": 1.33}, "Sr2": {"Vzz_1e21_V_per_m2": -0.27, "asymmetry": 0.0, "isotope": "87Sr", "quadrupole_coupling_size_MHz": 2.02, "highest_NQR_line_MHz": 0.337}, "Cl1": {"Vzz_1e21_V_per_m2": -0.71, "asymmetry": 0.0, "Vzz_axis": "along c (towards a neighbouring Ra)", "isotope": "35Cl", "quadrupole_coupling_size_MHz": 1.4, "highest_NQR_line_MHz": 0.702}, "Cl2": {"Vzz_1e21_V_per_m2": -0.044, "asymmetry": 0.0, "Vzz_axis": "along c (towards a neighbouring Sr)", "isotope": "35Cl", "quadrupole_coupling_size_MHz": 0.087, "highest_NQR_line_MHz": 0.043}, "Cl3": {"Vzz_1e21_V_per_m2": -0.029, "asymmetry": 0.0, "Vzz_axis": "along c (towards a neighbouring Sr)", "isotope": "35Cl", "quadrupole_coupling_size_MHz": 0.057, "highest_NQR_line_MHz": 0.029}, "Cl4": {"Vzz_1e21_V_per_m2": 0.99, "asymmetry": 0.0, "Vzz_axis": "along c (towards a neighbouring Sr)", "isotope": "35Cl", "quadrupole_coupling_size_MHz": 1.95, "highest_NQR_line_MHz": 0.977}, "Cl5": {"Vzz_1e21_V_per_m2": 0.008, "asymmetry": 0.0, "Vzz_axis": "along c (towards a neighbouring Sr)", "isotope": "35Cl", "quadrupole_coupling_size_MHz": 0.016, "highest_NQR_line_MHz": 0.008}}}, "ground_state": {"method": "r²SCAN+rVV10", "program": "dft", "energy_above_hull_meV_per_atom": 21, "magnetic_order": "none"}, "notes_on_the_results": {"notes": ["By Löwdin's projections, Cl1's p orbital along the axis of Vzz holds 1.84 electrons, and the two across it 1.84 each on average; Cl2's p orbital along the axis of Vzz holds 1.84 electrons, and the two across it 1.83 each on average; Cl4's p orbital along the axis of Vzz holds 1.82 electrons, and the two across it 1.83 each on average. These counts move charge from anions to cations, so they compare only between sites with like neighbours, and to about 0.03 electron. In our tests an imbalance of under 0.2 electron followed the gradient poorly."]}, "run_times": {"this_property": ["r²SCAN+rVV10 single point with electric field gradients (15 atoms, 121 k-points): 52 s on 4 vCPUs (Intel Xeon).", "r²SCAN+rVV10 single point (15 atoms, 121 k-points): 74 s on 4 vCPUs (Intel Xeon).", "Together these used 8.4 vCPU-minutes."]}}